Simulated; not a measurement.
{"material": "amorphous SiO₂/largely crystalline HfO₂ with an oxide layer of 50% Cs and 50% Gd", "family": "dipole layers between amorphous silica and largely crystalline hafnia", "design": {"dopant": "Gd", "codopant": "Cs", "share": 50}, "added_cations_1e14_per_cm2": {"Cs": 3.63, "Gd": 3.63}, "method": "Learned potentials made this structure. NEP89 quenched the two films, and PET-MAD relaxed them, and then, with every mass set to 25 u, melted the middle of the stack at 5000 K, held it at 3200 K for 4.5 ps, cooled it to 1400 K in 9 ps and then to 100 K, and relaxed it. r²SCAN in VASP at 420 eV (PAW, Γ point, dipole correction) then relaxed it for up to 12 steps, towards 0.12 eV/Å. Atoms tagged 0 stayed where the potentials put them, and those tagged 2 moved as one body. A threshold shift is the vacuum step of a blank, which is the same stack with a layer of HfO₂, less this stack's. The learned potential is poor for open 4f shells, so it melted Y in place of Gd, and only the DFT relaxation tells the two apart. There Gd is trivalent, with its 4f electrons held in the core, so their levels are left out of the gap. Our DFT code has no PAW file of Eu, Gd or Yb with 4f in the core, so VASP calculated these cells. The undoped ones are our DFT code's.", "check_against_measurements": "This method missed its check: for six elements, differences between mean shifts were 0.32 V off, where 0.25 was allowed and predicting no change gives 0.44. That supports a large change's direction, and not its size. The other quantities are unchecked. No measured shift was compared for Cs. Measured with Gd alone, in other stacks: about −0.35 V from a cap of unknown dose, though +0.11 V without the gate's silicon overlayer (Caraveo-Frescas et al., Applied Physics Letters, 2012).", "limits": "There is no silicon channel, gate metal or fixed charge, and the layer was put at the interface by hand. The potentials have no explicit long-range electrostatics. PET-MAD's energies favour large dipoles more than r²SCAN's do, so it probably exaggerates differences between layers. The slab's free faces can set its gap. The melt's height is fixed by an assumed volume for each oxide, which the added thickness mostly repeats.", "note": "This is one small glass. Its step scatters from glass to glass by 0.6 to 1.2 V, depending on the layer, so only the mean of many is a prediction. A state's shares are of its weight inside VASP's PAW spheres, and another division would give other shares.", "zero_of_the_shifts": "The blank only adds HfO₂ to HfO₂, which should shift nothing, yet its vacuum step lies 0.26 ± 0.05 V from that of the stack with no layer, for an unknown cause. So the zero of these shifts is unsure by about that much, and those from the blank were mostly more negative than the measured ones.", "threshold_shift_of_all_cells_V": {"mean": -1.103, "standard_error": 0.09, "cells": 126, "mean_from_the_stack_with_no_layer": -0.842}, "r2SCAN": {"vacuum_step_hafnia_less_silica_eV": 0.476, "slab_gap_eV": 3.528, "highest_filled_state_shares": {"O": 0.89, "Si": 0.0, "Hf": 0.03, "Cs": 0.01, "Gd": 0.07}, "lowest_empty_state_shares": {"O": 0.54, "Si": 0.44, "Hf": 0.0, "Cs": 0.01, "Gd": 0.01}, "threshold_shift_V": -2.479, "largest_force_left_eV_per_angstrom": 0.26, "dopants": {"Cs": {"effective_coordination_number": 7.7, "oxygen_bond_angstrom": 3.142, "share_of_its_oxygens_on_Si": 0.64, "share_of_its_oxygens_on_Hf": 0.39}, "Gd": {"effective_coordination_number": 4.82, "oxygen_bond_angstrom": 2.232, "share_of_its_oxygens_on_Si": 0.33, "share_of_its_oxygens_on_Hf": 0.67}}, "Si_O_Si_bridges": 45, "oxygens_on_one_Si": 6, "O_O_bonds": 0}, "structure_from_the_learned_potentials": {"cell_angstrom": [10.5, 10.5, 31.0], "elements": "O O Si O Si Si Si O O O O Si O O O O O O O Si O Si O Si O Si Si O O Si O Si O O O O O Si O O Si O Si Si O O Si O O O O Si Si O O O Si O Si O O O O O O O O Si O Si Si O Hf O O Hf O Hf O O Hf O Hf O O O O O Hf Hf O O Hf O O O O Hf O O Hf O O O O O O O Hf Hf O O O O Hf O Hf O Hf Hf O O Hf Hf Hf O O Hf O O Hf O Hf O O O O Hf O Hf O O O O O O O Cs Cs Gd Cs Gd Gd O O Gd Cs O O O", "tags": "0111000110110110100101010110110110111100010001011111101100011000100111012211111112222121122112112121121111221221212222211222112122222111221121211111111111111111", "positions_angstrom": [[1.367, 3.552, 9.488], [1.256, 4.878, 11.891], [6.774, 5.035, 9.964], [4.516, 4.289, 12.59], [2.68, 0.043, 7.693], [1.785, 3.06, 7.992], [7.221, 2.867, 6.377], [4.741, 9.508, 13.432], [8.883, 9.016, 11.362], [1.906, 1.447, 7.925], [6.58, 10.237, 11.889], [3.894, 8.315, 12.77], [5.672, 4.278, 9.08], [0.25, 8.794, 14.74], [4.664, 6.897, 13.103], [3.459, 10.0, 9.039], [2.84, 2.826, 13.984], [0.466, 3.497, 7.067], [2.461, 7.602, 9.019], [2.206, 1.845, 15.169], [6.526, 1.433, 5.976], [0.475, 7.334, 15.51], [8.234, 2.994, 7.729], [7.849, 10.21, 10.897], [9.153, 5.465, 6.999], [5.411, 5.612, 12.43], [9.395, 1.795, 12.371], [6.089, 9.77, 7.21], [8.624, 1.122, 11.077], [5.69, 0.3, 13.136], [8.081, 5.749, 9.317], [0.006, 8.858, 11.274], [0.186, 2.52, 11.707], [5.876, 3.805, 6.59], [1.842, 0.423, 14.425], [0.388, 7.342, 11.71], [5.859, 6.022, 10.924], [1.377, 3.43, 11.105], [10.291, 7.312, 8.312], [7.688, 7.738, 7.787], [4.943, 3.433, 7.9], [9.428, 0.903, 13.667], [8.811, 6.591, 8.12], [9.366, 3.856, 6.847], [3.839, 0.305, 6.545], [3.749, 8.426, 11.178], [5.399, 0.698, 6.942], [2.818, 2.751, 11.398], [9.258, 5.533, 12.512], [6.81, 5.295, 13.238], [2.498, 8.431, 13.56], [0.317, 5.994, 12.618], [8.029, 4.503, 12.474], [5.242, 8.067, 9.0], [7.48, 4.039, 11.029], [10.458, 3.254, 19.953], [3.756, 8.474, 9.571], [8.5, 3.417, 5.457], [6.584, 8.789, 8.377], [4.862, 1.621, 12.67], [0.644, 6.278, 14.193], [1.533, 9.385, 7.396], [3.312, 3.668, 7.69], [7.314, 9.8, 9.426], [6.518, 0.489, 14.473], [0.505, 9.265, 9.789], [5.182, 1.82, 8.132], [1.312, 9.571, 13.789], [8.486, 3.081, 13.088], [3.783, 2.828, 12.688], [1.046, 8.33, 8.575], [0.737, 9.857, 12.299], [8.502, 9.446, 24.008], [5.004, 0.381, 25.536], [4.882, 4.031, 17.963], [1.582, 0.006, 19.952], [3.564, 0.982, 19.98], [4.595, 5.198, 19.677], [8.424, 9.171, 21.958], [2.64, 6.376, 20.466], [1.142, 4.924, 20.432], [10.25, 5.314, 23.727], [1.498, 4.195, 24.012], [3.252, 0.058, 23.724], [3.251, 5.305, 23.718], [10.092, 0.188, 20.537], [10.252, 0.063, 23.716], [6.391, 9.328, 19.608], [2.164, 7.269, 18.464], [6.752, 6.781, 25.109], [1.5, 0.38, 25.537], [4.811, 4.194, 21.802], [5.693, 0.578, 20.153], [1.498, 2.822, 25.487], [0.994, 2.639, 15.866], [5.711, 1.528, 18.38], [4.997, 2.823, 25.49], [6.876, 3.303, 17.832], [3.25, 2.779, 23.53], [8.325, 7.508, 20.032], [6.714, 3.211, 21.427], [8.499, 5.634, 25.543], [6.669, 3.455, 15.91], [1.68, 3.955, 22.022], [3.017, 3.766, 19.799], [8.63, 4.414, 17.952], [10.251, 8.036, 23.53], [6.751, 8.035, 23.526], [6.782, 8.159, 21.146], [10.252, 6.784, 25.115], [5.001, 5.632, 25.532], [5.194, 6.889, 20.876], [10.252, 2.787, 23.529], [8.594, 3.659, 21.949], [3.252, 6.778, 25.105], [3.251, 8.031, 23.522], [10.253, 1.53, 25.11], [6.753, 0.062, 23.719], [6.752, 1.528, 25.114], [3.29, 2.552, 21.482], [5.18, 1.752, 21.707], [8.503, 0.38, 25.536], [1.501, 9.445, 24.008], [3.252, 1.528, 25.115], [10.098, 8.3, 21.173], [1.557, 9.028, 21.776], [8.501, 8.075, 25.482], [3.469, 8.06, 21.339], [5.001, 8.073, 25.48], [8.503, 2.822, 25.484], [5.001, 4.19, 24.012], [6.752, 5.31, 23.72], [8.502, 4.197, 24.014], [5.012, 9.357, 21.825], [1.519, 1.45, 21.49], [3.027, 8.91, 19.529], [1.504, 8.074, 25.481], [5.003, 9.444, 24.008], [7.476, 1.612, 20.502], [10.008, 2.039, 21.43], [1.504, 5.633, 25.538], [0.499, 8.432, 19.27], [6.746, 2.783, 23.533], [0.962, 5.544, 18.43], [8.492, 1.897, 17.169], [1.349, 1.22, 18.411], [1.803, 7.455, 16.441], [7.851, 8.132, 14.1], [4.686, 9.413, 16.675], [9.356, 6.301, 18.499], [8.708, 9.765, 17.953], [10.345, 2.84, 17.737], [3.569, 2.254, 18.136], [6.516, 4.385, 19.783], [10.377, 6.314, 20.948], [7.946, 1.979, 15.083], [3.842, 5.207, 15.617], [9.664, 7.058, 16.393], [3.985, 6.545, 18.246], [3.429, 1.522, 16.145]]}, "structure_after_r2SCAN": {"cell_angstrom": [10.5, 10.5, 31.0], "elements": "O O Si O Si Si Si O O O O Si O O O O O O O Si O Si O Si O Si Si O O Si O Si O O O O O Si O O Si O Si Si O O Si O O O O Si Si O O O Si O Si O O O O O O O O Si O Si Si O Hf O O Hf O Hf O O Hf O Hf O O O O O Hf Hf O O Hf O O O O Hf O O Hf O O O O O O O Hf Hf O O O O Hf O Hf O Hf Hf O O Hf Hf Hf O O Hf O O Hf O Hf O O O O Hf O Hf O O O O O O O Cs Cs Gd Cs Gd Gd O O Gd Cs O O O", "tags": "0111000110110110100101010110110110111100010001011111101100011000100111012211111112222121122112112121121111221221212222211222112122222111221121211111111111111111", "positions_angstrom": [[1.367, 3.552, 9.488], [1.357, 4.802, 11.859], [6.806, 4.992, 9.975], [4.568, 4.21, 12.563], [2.68, 0.043, 7.693], [1.785, 3.06, 7.992], [7.221, 2.867, 6.377], [4.752, 9.454, 13.372], [8.905, 8.924, 11.334], [1.906, 1.447, 7.925], [6.631, 10.165, 11.88], [3.958, 8.208, 12.758], [5.672, 4.278, 9.08], [0.449, 8.582, 14.91], [4.767, 6.821, 13.118], [3.459, 10.0, 9.039], [2.843, 2.702, 13.897], [0.466, 3.497, 7.067], [2.461, 7.602, 9.019], [2.394, 1.659, 15.118], [6.526, 1.433, 5.976], [0.743, 7.056, 15.583], [8.234, 2.994, 7.729], [7.894, 10.146, 10.896], [9.153, 5.465, 6.999], [5.479, 5.524, 12.446], [9.479, 1.698, 12.332], [6.089, 9.77, 7.21], [8.701, 1.041, 11.035], [5.741, 0.222, 13.124], [8.081, 5.749, 9.317], [0.028, 8.75, 11.273], [0.257, 2.444, 11.673], [5.876, 3.805, 6.59], [2.004, 0.227, 14.404], [0.374, 7.207, 11.649], [5.913, 5.969, 10.945], [1.447, 3.36, 11.095], [10.291, 7.312, 8.312], [7.688, 7.738, 7.787], [4.943, 3.433, 7.9], [9.592, 0.748, 13.579], [8.811, 6.591, 8.12], [9.366, 3.856, 6.847], [3.839, 0.305, 6.545], [3.775, 8.348, 11.167], [5.399, 0.698, 6.942], [2.904, 2.678, 11.314], [9.35, 5.368, 12.552], [6.88, 5.169, 13.24], [2.572, 8.236, 13.553], [0.402, 5.88, 12.608], [8.1, 4.368, 12.477], [5.242, 8.067, 9.0], [7.542, 3.98, 11.002], [11.103, 2.837, 19.883], [3.756, 8.474, 9.571], [8.5, 3.417, 5.457], [6.584, 8.789, 8.377], [4.939, 1.559, 12.647], [0.804, 6.136, 14.158], [1.533, 9.385, 7.396], [3.312, 3.668, 7.69], [7.314, 9.8, 9.426], [6.588, 0.355, 14.45], [0.505, 9.265, 9.789], [5.182, 1.82, 8.132], [1.406, 9.37, 13.848], [8.524, 2.923, 13.053], [3.837, 2.743, 12.639], [1.046, 8.33, 8.575], [0.782, 9.643, 12.369], [9.018, 8.852, 24.041], [5.52, -0.212, 25.568], [5.337, 3.512, 18.144], [2.03, -0.515, 20.018], [3.994, 0.515, 19.954], [5.072, 4.763, 19.762], [8.984, 8.623, 21.982], [3.174, 5.891, 20.538], [1.745, 4.43, 20.428], [10.765, 4.72, 23.76], [2.013, 3.601, 24.045], [3.768, -0.536, 23.757], [3.766, 4.712, 23.75], [10.574, 0.05, 20.483], [10.768, -0.531, 23.749], [6.928, 8.9, 19.689], [2.619, 6.854, 18.488], [7.267, 6.188, 25.142], [2.015, -0.214, 25.57], [5.331, 3.639, 21.859], [6.047, 0.117, 19.926], [2.013, 2.228, 25.519], [1.185, 2.309, 15.944], [5.879, 0.879, 18.088], [5.512, 2.23, 25.523], [7.275, 2.753, 18.041], [3.765, 2.186, 23.563], [8.782, 6.922, 20.134], [7.198, 2.714, 21.388], [9.014, 5.04, 25.576], [7.109, 3.234, 16.115], [2.006, 3.285, 22.032], [3.52, 3.287, 19.917], [9.088, 3.743, 18.087], [10.766, 7.443, 23.562], [7.266, 7.441, 23.558], [7.277, 7.697, 21.213], [10.767, 6.19, 25.147], [5.516, 5.038, 25.564], [5.691, 6.429, 20.902], [10.768, 2.193, 23.562], [9.103, 2.987, 21.926], [3.767, 6.185, 25.138], [3.766, 7.437, 23.554], [10.768, 0.936, 25.143], [7.268, -0.531, 23.751], [7.267, 0.934, 25.147], [3.848, 1.992, 21.515], [5.744, 1.204, 21.606], [9.018, -0.214, 25.569], [2.016, 8.851, 24.04], [3.767, 0.935, 25.147], [10.607, 7.62, 21.292], [2.021, 8.488, 21.833], [9.016, 7.482, 25.515], [3.97, 7.574, 21.397], [5.516, 7.48, 25.512], [9.018, 2.228, 25.517], [5.516, 3.597, 24.044], [7.267, 4.716, 23.753], [9.017, 3.603, 24.047], [5.495, 8.807, 21.901], [2.172, 0.82, 21.602], [3.516, 8.427, 19.588], [2.019, 7.48, 25.513], [5.518, 8.851, 24.041], [7.617, 1.453, 19.895], [10.815, 1.739, 21.515], [2.019, 5.039, 25.571], [0.975, 7.979, 19.43], [7.262, 2.19, 23.566], [1.472, 5.178, 18.506], [8.701, 1.276, 17.179], [1.843, 0.541, 18.348], [2.106, 7.135, 16.48], [8.054, 8.032, 14.211], [4.746, 9.138, 16.47], [9.771, 5.677, 18.595], [9.183, 9.188, 18.048], [10.627, 2.052, 17.848], [3.87, 1.814, 18.081], [7.018, 4.063, 19.874], [10.868, 5.702, 21.01], [8.171, 1.678, 15.158], [4.594, 4.725, 15.726], [9.982, 6.634, 16.485], [4.399, 6.052, 18.274], [3.733, 1.406, 15.948]]}, "run_times": ["melt and quench of 2 cells with the learned potential PET-MAD, 64 runs (160 atoms): 2,176 to 5,678 s each on 4 vCPUs (AMD EPYC, Intel Xeon).", "r²SCAN relaxation in VASP, 126 runs (160 atoms): 1,190 to 7,216 s each on 16 vCPUs (AMD EPYC, Intel Xeon).", "HSE06 single point in VASP, 4 runs (160 atoms): 1,273 to 1,780 s each on 16 vCPUs (AMD EPYC, Intel Xeon)."]}